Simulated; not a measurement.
{"material": "amorphous Nb₂Si₂O₉ on GaN", "family": "amorphous insulators on GaN and silicon carbide", "design": {"channel": "GaN", "host": "Nb", "guest": "Si", "share": 0.5, "nitrogen": 0}, "what": "band alignment of amorphous Nb₂Si₂O₉ on GaN(0001)", "method": "The line-up is the mean of 10 stacks in r²SCAN, and the insulator's edges are the median of 6 vibrating cells in dielectric-dependent PBE0. All were quenched with the learned potential PET-MAD. The channel's edges are HSE06's, with spin–orbit coupling. The code is our DFT code, but for the channel's lattice and spin–orbit shift and the permittivity, which are VASP's. The interfaces are abrupt, with no interlayer. A stack has a gap if r²SCAN gives it over 0.3 eV at its one k-point. The others are averaged in, and the barriers are unsound if they are the majority. VASP is version 6.6.1, in our patched build r9 for the channel, and our patched build r10 for the permittivity. Stacks and cells of the glass are tested by their structures, with limits of our own, and those that fail are left out of the means. A stack fails if no chain of bonds leads through its insulator, if it holds a molecule of N₂, or if it partly crystallised. A cell of the glass fails for either of the last two reasons, and also counts as partly crystallised if neighbouring cations' bond-order vectors q₆ overlap by over 0.5 on average. One with a bond between two anions is also run in r²SCAN on 2×2×2 k-points, and fails unless it has a gap of at least 0.5 eV there. Any that fail several tests are counted under only one. The method's own check against measurements was made without these tests. In 4 of the 6 cells of the glass that count, the conduction edge passes over a different number of empty levels in the snapshot than at rest, so its shift with the vibrations is partly a change of level. PET-MAD gives forces in two ways, as the gradient of its energy and by a quicker direct prediction, which needn't agree with it. The glass alone was quenched with the gradient. The stacks, and the glasses in the method's own check against measurements, were quenched with the direct forces. On average, the middles of the stacks' films are 91% as dense as the glass. The optical permittivity is from r²SCAN in VASP.", "check_against_measurements": {"summary": "Barriers for holes were compared with 18 photoemission values from three groups, mostly of simple oxides on GaN. A change of insulator within one group's values was 0.63 eV off, against 1.03 eV for predicting no change, but among the metal oxides alone it was hardly better than predicting no change. Barriers for electrons failed the same check (1.6 eV off, no better than no change), and oxynitrides, the interface's own dipole and the other properties are unchecked.", "properties": {"barrier for holes": {"bar": "missed, with an error in a change of 0.63 eV, where 0.5 was allowed and predicting no change gives 1.03", "least_change_taken_as_resolved": "0.65 eV"}}, "failed": {"barrier for electrons": "an error in a change of 1.63 eV, against a bar of 0.50 and 1.60 for predicting no change"}}, "known_limit": "Against 12 measured cases on GaN and SiC, ten of this method's conduction edges were within about 0.8 eV, as often high as low. MgO's was about 3 eV too low, and that of an oxide of Al and Ti 1.5 eV too high. So a change in the barrier for electrons between insulators was no better than predicting none.", "caveats": ["By our own rule, a cell is partly crystallised if its cations' strongest Bragg peak is over half a perfect crystal's. Glassy ones have 0.15 to 0.4 of it, and some lie between.", "The hybrid's gaps of these glasses can miss those of real films by about 2 eV either way. Silica's is 9.9 eV against a measured 8.9 (Afanas'ev and Stesmans, 2000), and MgO's barriers on GaN are 2.3 eV for holes and 0.1 for electrons, against a measured 1.2 and 2.8 (Supardan and colleagues, 2019)."], "against_photoemission": "This very pair wasn't compared. In the check's SiO₂ on GaN, the barrier for holes is within 0.1 eV of the median of 2 series of measurements (whose values span 1.2 eV). This design may miss by another amount.", "percent_of_stacks_with_a_gap": 90.0, "channel_gap_ev": 3.154, "values": {"electron_barrier_ev": 1.172, "hole_barrier_ev": 1.865, "insulator_gap_ev": 6.191, "density_g_cm3": 3.014, "optical_permittivity": 2.962}, "standard_errors_of_sampling": {"electron_barrier_ev": 0.247, "hole_barrier_ev": 0.238, "insulator_gap_ev": 0.124, "density_g_cm3": 0.032, "optical_permittivity": 0.029}, "tests_of_the_structures": {"stacks": {"calculated": 10, "passed": 10}, "cells_of_the_glass": {"calculated": 6, "passed": 6}}, "definitions": "The barrier for holes is the channel's valence edge less the insulator's, and that for electrons is the insulator's conduction edge less the channel's. By our own rule, the glass's valence edge passes over one filled level for every 20 anions, which in oxides usually puts it 0.2 to 0.7 eV under the highest, and with nitrogen can put it further. Its conduction edge passes over up to as many empty levels that are spread over fewer than ten atoms.", "run_times": ["r²SCAN and HSE06 on the channel's crystal in our DFT code (4 atoms): 11 s on 16 vCPUs (Intel Xeon).", "melt and quench of the insulator on the channel with PET-MAD, 10 runs (294 atoms): 771 to 1,895 s each on 16 vCPUs (AMD EPYC, Intel Xeon).", "r²SCAN relaxation of the stack in our DFT code, 10 runs (384 atoms): 396 to 852 s each on 16 vCPUs (AMD EPYC, Intel Xeon).", "melt, quench and vibrations of the glass with PET-MAD, on its energy's gradient, 6 runs (104 atoms): 1,958 to 2,135 s each on 4 vCPUs (Intel Xeon).", "r²SCAN relaxation of the glass in our DFT code, 6 runs (104 atoms): 126 to 1,464 s each on 16 vCPUs (AMD EPYC, Intel Xeon).", "levels of the glass in our DFT code, once with HSE06 and twice with dielectric-dependent PBE0, 6 runs (104 atoms): 241 to 674 s each on 16 vCPUs (AMD EPYC, Intel Xeon)."]}